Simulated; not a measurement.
{"formula": "Y8GeSe3S4", "space_group": "R-3m", "property": "Bader charges", "method": {"name": "r²SCAN, with Bader's analysis of the density", "program": "our DFT code", "known_error": "In our tests on over 100 crystals, our DFT code's and VASP's mean charges of an element differed by 0.01 e in the median, and by about 0.3 e at most, in perchlorates, where our DFT code's match a calculation with all the electrons."}, "notes": ["Sites are numbered by element in the order of the structure's list, and are given only where an element's atoms differ by 0.05 e or more.", "A Bader charge is not an oxidation state: in a salt it's usually smaller, and in an alloy it also counts how the atoms share the space.", "Our own script averages the atoms' charges, and gives any maximum of the density on a bond between two like atoms of a non-metal or metalloid to those atoms.", "Electrons between the atoms, as in an electride, count as an atom's unless the density has a maximum there."], "structure": {"cell": {"a": 8.01, "c": 19.645}, "sites": [["Y", "6c", 0, 0, 0.2425], ["Y", "18h", 0.1613, 0.8387, 0.0868], ["Ge", "3a", 0, 0, 0], ["Se", "9e", 0.5, 0, 0], ["S", "3b", 0, 0, 0.5], ["S", "9d", 0.5, 0, 0.5]], "relaxed_in": "r²SCAN", "starting_structure": "a calculated one from the Alexandria database"}, "values": {"mean_charges_e": {"Y": 1.73, "Ge": -2.18, "Se": -1.56, "S": -1.73}, "charges_of_unlike_sites_e": {"S1": -1.64, "S2": -1.77}, "mean_basin_volumes_Å3": {"Y": 15.7, "Ge": 32.9, "Se": 31.3, "S": 27.8}}, "ground_state": {"method": "r²SCAN", "program": "our DFT code", "energy_above_hull_meV_per_atom": 9, "magnetic_order": "none"}, "run_times": {"this_property": ["Our DFT code, r²SCAN single point with Bader charges (16 atoms, 700 k-points): 23 s on 16 vCPUs (AMD EPYC)."]}}